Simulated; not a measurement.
{"formula": "AcTiTaO6", "space_group": "C2", "property": "electric field gradients and quadrupole couplings", "method": {"name": "r²SCAN", "program": "dft", "known_error": "In our tests on 74 crystals, 83 quadrupole couplings of various elements lay typically 10% from the measured ones, and within 25% four times in five, though small ones can be far off."}, "notes": ["The gradients are for atoms at rest. Vzz is the tensor's principal value of largest size. A coupling is the size of eQVzz/h, for the isotope's tabulated quadrupole moment Q (Stone, IAEA, INDC(NDS)-0833, 2021). A site's number counts its element's sites in the structure's order.", "Spin–orbit coupling is left out, which can move the gradients at and beside Ta. In our tests it moved some heavy elements' by next to nothing, and Bi's in Bi₂Se₃ by over half.", "We haven't compared a gradient at Ac1 and Ac2 with measurement, so the known error doesn't cover it.", "The remaining notes are on the crystal's structure and ground state.", "In a wide-gap oxide of Ti, V, Nb, Ta, Mo or W, the gap in r²SCAN is typically 0 to 15% below the measured edge of absorption, by our tests."], "values": {"sites": {"Ac1": {"Vzz_1e21_V_per_m2": -12.4, "asymmetry": 0.33}, "Ac2": {"Vzz_1e21_V_per_m2": -4.81, "asymmetry": 0.49}, "Ti": {"Vzz_1e21_V_per_m2": -2.03, "asymmetry": 0.68, "Vzz_axis": "towards a neighbouring O", "isotope": "49Ti", "quadrupole_coupling_size_MHz": 12.2, "highest_NQR_line_MHz": 2.48}, "Ta": {"Vzz_1e21_V_per_m2": 8.45, "asymmetry": 0.62, "isotope": "181Ta", "quadrupole_coupling_size_MHz": 648, "highest_NQR_line_MHz": 133}, "O1": {"Vzz_1e21_V_per_m2": -0.82, "asymmetry": 0.58, "isotope": "17O", "quadrupole_coupling_size_MHz": 0.509, "highest_NQR_line_MHz": 0.144}, "O2": {"Vzz_1e21_V_per_m2": 0.75, "asymmetry": 0.22, "isotope": "17O", "quadrupole_coupling_size_MHz": 0.467, "highest_NQR_line_MHz": 0.139}, "O3": {"Vzz_1e21_V_per_m2": -1.42, "asymmetry": 0.38, "isotope": "17O", "quadrupole_coupling_size_MHz": 0.88, "highest_NQR_line_MHz": 0.257}, "O4": {"Vzz_1e21_V_per_m2": 1.44, "asymmetry": 0.55, "isotope": "17O", "quadrupole_coupling_size_MHz": 0.892, "highest_NQR_line_MHz": 0.254}, "O5": {"Vzz_1e21_V_per_m2": 1.36, "asymmetry": 0.7, "isotope": "17O", "quadrupole_coupling_size_MHz": 0.843, "highest_NQR_line_MHz": 0.235}, "O6": {"Vzz_1e21_V_per_m2": 0.57, "asymmetry": 0.14, "isotope": "17O", "quadrupole_coupling_size_MHz": 0.352, "highest_NQR_line_MHz": 0.105}}}, "structure": {"cell": {"a": 11.64, "b": 8.947, "c": 5.287, "beta": 115.1}, "sites": [["Ac", "2a", 0, 0, 0], ["Ac", "2b", 0, 0.4078, 0.5], ["Ti", "4c", 0.2414, 0.621, 0.2083], ["Ta", "4c", 0.2384, 0.7861, 0.7047], ["O", "4c", 0.1414, 0.1666, 0.4003], ["O", "4c", 0.1416, 0.2417, 0.8987], ["O", "4c", 0.1437, 0.9488, 0.7642], ["O", "4c", 0.1466, 0.778, 0.2948], ["O", "4c", 0.1471, 0.6272, 0.8001], ["O", "4c", 0.1483, 0.4626, 0.2699]], "relaxed_in": "r²SCAN", "starting_structure": "a guess, made by putting other elements into another crystal's structure, and relaxing or resizing it with learned potentials"}, "ground_state": {"method": "r²SCAN", "program": "dft", "energy_above_hull_meV_per_atom": 0, "magnetic_order": "none"}, "run_times": {"this_property": ["r²SCAN single point with electric field gradients (18 atoms, 175 k-points): 11 s on 16 vCPUs (AMD EPYC)."]}}